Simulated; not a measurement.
{"formula": "Zn7Al", "space_group": "I4/mmm", "property": "orbital make-up of the electronic states", "method": {"name": "r²SCAN, with Löwdin's projections of the states", "program": "our DFT code", "known_error": "In our tests on 61 crystals, our DFT code and VASP agreed within 0.05 eV on a centre and 1 point on a share nine times in ten, but another choice of orbitals often changes a share by 10 to 60% of itself, and typically moves a centre by 0.1 eV, or by 0.3 for an early metal's d and 0.7 for a metal's p."}, "notes": ["Our DFT code projects the states on free atoms' orbitals, made orthogonal by Löwdin's method, and our own script averages over energy, so counts and shares are approximate.", "A shell's centre is the mean energy of the middle 80% of its filled states, over all its element's atoms, and its marks are the means around their 10% and 90% points. Its count includes its share of the bonds, so a formally empty shell has one too.", "In our tests against measurement (in arXiv:1505.05245 and arXiv:2007.11150), r²SCAN put the d states of Zn and Cd 1.6 to 3.2 eV too high.", "Energies are from the Fermi level, and states are counted down to −17 eV. A shell may have gaps between its marks, so its centre is a mean and needn't be a level. Weight in a distant band can pull a mark far out, and the centre too.", "Densities of states are of both spins, and are converged to about 5%, except beside narrow peaks and in dips. Those at the Fermi level are averaged over about 0.1 eV, so beside a steep edge they take in its tail."], "caution": "Some of these results are doubtful; see the notes after them.", "values": {"filled_shells": {"Zn 3d": {"electrons_per_atom": 10.0, "centre_eV": -7.91, "lower_mark_eV": -8.5, "upper_mark_eV": -7.4}, "Al 3p": {"electrons_per_atom": 3.3, "centre_eV": -4.25, "lower_mark_eV": -8.7, "upper_mark_eV": -0.9}}, "states_at_the_fermi_level_per_eV_per_atom": 0.29, "mean_states_per_eV_per_atom_in_ranges_from_the_fermi_level": {"−1.5 to 0 eV": 0.3, "−0.3 to 0 eV": 0.29, "0 to 0.3 eV": 0.28, "0 to 1.5 eV": 0.27}, "shares_at_the_fermi_level_percent": {"Al 3p": 14, "Zn 3d": 3, "the rest": 83}, "states_at_the_fermi_level_per_eV_per_atom_of_its_element": {"Zn 3d": 0.01, "Al 3p": 0.33}}, "structure": {"cell": {"a": 3.877, "c": 15.534}, "sites": [["Zn", "2a", 0, 0, 0], ["Zn", "4e", 0, 0, 0.2503], ["Zn", "8g", 0, 0.5, 0.1267], ["Al", "2b", 0, 0, 0.5]], "relaxed_in": "r²SCAN", "starting_structure": "a calculated one from the Alexandria database"}, "ground_state": {"method": "r²SCAN", "program": "our DFT code", "energy_above_hull_meV_per_atom": 36, "magnetic_order": "none"}, "notes_on_the_results": {"notes": ["Within 1.5 eV of the Fermi level the density of states, per eV and atom and averaged over about 0.1 eV, is highest (0.30) at −1.00 eV. Within 1.5 eV of the Fermi level it is lowest (0.25) at +1.00 eV.", "The rest of the states lies in shells that aren't named, such as most elements' outer s, or in no orbital, as between the atoms. At the Fermi level it is so large that the named shells are a poor description. Most metals' empty p shells aren't projected on, so their neighbours' counts and shares take in part of that weight."]}, "run_times": {"this_property": ["Our DFT code, r²SCAN single point with density of states (8 atoms, 10×10×10 k-mesh, 18×18×18 k-mesh for the density of states): 31 s on 16 vCPUs (Intel Xeon)."]}}